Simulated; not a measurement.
{"formula": "Cu2SiTe3", "space_group": "Cc", "property": "point defect", "of": {"defect": "P on Si's site"}, "method": {"name": "r²SCAN+rVV10 supercell at one k-point, searched from several starting structures in PBEsol, corrected for its size, and set against HSE06's band edges", "program": "VASP 6.6.1, with our DFT code for the band edges and the permittivity, and pydefect 0.10.1 for the correction"}, "notes": ["Charges from +1 to −1 were calculated, in a supercell of 48 atoms whose images lie 11.0 Å apart. There, at one mean-value k-point, away from Γ, VASP relaxed twelve defect structures with PBEsol, and then, with r²SCAN+rVV10, the best at each charge that the defect held. A relaxation stops, often at its first step in the second functional, once it is predicted to gain under 4 meV more in the first or 8 meV in the second, and that gain is counted. One that runs out of steps may have up to 50 meV left. The size correction (after Kumagai and Oba) uses a static permittivity of 11.8 to 14.0 by axis, from our DFT code's perturbation theory with r²SCAN. That functional gives this crystal a direct gap of only 0.52 eV, so the permittivity is a rough one, from a coarse k-mesh that avoids the points of high symmetry.", "Only the nearest neighbours are listed, so longer bonds may be left out.", "The remaining notes are on the crystal's structure and ground state.", "The ground state's two gaps alone don't show whether spin–orbit coupling has inverted the bands.", "r²SCAN+rVV10 puts Cu's and Ag's filled d levels too high, so such a compound's gap is typically 0.6 to 1.1 eV too narrow, and can close.", "With spin–orbit coupling a gap in r²SCAN+rVV10 is usually too narrow, unless the bands are inverted, so it needn't be nearer the real one than the gap without."], "caution": "Some of these results are doubtful; see the notes after them.", "values": {"host_band_gap_eV": 0.87, "stable_charges": null, "transition_levels": [{"charges": "0/-1", "above_valence_band_eV": null, "below_conduction_band_eV": null}], "formation_energy_with_fermi_level_at_valence_band_top_eV": {"+1": 2.05, "0": null, "-1": 1.88}, "formation_energy_with_fermi_level_in_mid_gap_eV": null, "growth_for_these_energies": {"favours_the_defect": "most", "chemical_potentials_from_elements_at_0_K_eV": {"P": -0.49, "Si": -0.02}, "in_equilibrium_with": ["the phases into which the crystal would decompose, in its place", "solid Cu₄Si from our own calculations", "solid Si₂Te₃ from our own calculations", "solid Cu₃SiTe₄ from Alexandria", "solid CuSi₂P₃ from Alexandria"]}}, "structure": {"cell": {"a": 7.191, "b": 12.532, "c": 7.208, "beta": 108.97}, "sites": [["Cu", "4a", 0, 0.0851, 0], ["Cu", "4a", 0.0127, 0.2534, 0.5045], ["Si", "4a", 0.0219, 0.415, 0.0201], ["Te", "4a", 0.3799, 0.084, 0.1345], ["Te", "4a", 0.3858, 0.2481, 0.6329], ["Te", "4a", 0.391, 0.4151, 0.1265]], "relaxed_in": "r²SCAN+rVV10", "starting_structure": "a calculated one from the Materials Project"}, "ground_state": {"method": "r²SCAN+rVV10", "program": "our DFT code", "energy_above_hull_meV_per_atom": 21, "magnetic_order": "none"}, "notes_on_the_results": {"notes": ["Aligned by the mean electrostatic potential, HSE06's valence-band top lies 0.38 eV below r²SCAN+rVV10's, and its conduction-band bottom 0.09 eV above r²SCAN+rVV10's, whose gap is 0.41 eV with the supercell's settings. These values leave out spin–orbit coupling, which narrows the ground state's gap by 0.15 eV. Unless it is said below, a deep level stays put while those edges move, so its depth changes by that edge's shift.", "It isn't known whether the defect can turn positive.", "At a charge of −1, it has 3 Te at 2.52 to 2.70 Å and 2 Cu at 2.76 to 2.84 Å, where Si had 4 Te at 2.51 to 2.63 Å (of which 1 Te is now 4.12 Å away), and lies 1.6 Å off the site.", "At a charge of +1 it or the atoms near it can rearrange, but the best such structure that was found misses being stable by 0.21 eV where it comes nearest: it has 4 Te at 2.52 to 3.02 Å, where Si had 4 Te at 2.51 to 2.63 Å.", "These energies put the crystal 21 meV per atom above its competing phases of other formulas, which is within the functional's error, so it is taken as level with them, which narrows the chemical potentials' range or fixes them.", "The charge +1 would be stable if its energy weren't taken to move with the valence-band top from r²SCAN to HSE06. In our runs HSE06 gave about two thirds of such defects a positive charge, so any level near that band may be wrong, and +1 may be stable. The hole at a charge of 0 may then be deep, so that charge's energy and levels aren't settled. That charge may be the lowest in mid-gap, so the energy there isn't settled.", "These numbers aren't settled, and are only for information. The charges that came out stable are 0 and −1. With the Fermi level at the valence-band top, the formation energy came out at 1.85 eV at a charge of 0. Counted from the valence-band top, the runs put the level (0/−1) at 0.03 eV. In mid-gap the formation energy came out at 1.44 eV.", "The remaining notes are on the crystal's structure and ground state.", "Only estimates put some other structures of this formula higher, so one may still be lower. They rest on stored DFT results in our DFT code's r²SCAN, shifted by a fit to the scale of our DFT code's r²SCAN+rVV10. Only the shift depends on structures that a learned potential relaxed."], "on_the_method": {"known_error": "Twenty donors' levels were 0.15 eV from measured ones on average, but the seven deeper than 0.1 eV were 0.4 off and the worst 1.4; formation energies were 0.5 eV off for Schottky and Frenkel pairs, nearly all in halides, and a like calculation of neutral oxygen vacancies was 0.8 eV off."}}, "run_times": {"this_property": ["Our DFT code, r²SCAN single point (12 atoms, 36 k-points): 15 s on 4 vCPUs (Intel Xeon 6975P-C).", "Our DFT code, r²SCAN single point (12 atoms, 135 k-points): 18 s on 16 vCPUs (AMD EPYC).", "Our DFT code, r²SCAN single point with band energies (12 atoms, 80 k-points, bands at 146 k-points): 3 s on one H100 GPU.", "Our DFT code, r²SCAN single point with band energies (12 atoms, 80 k-points, bands at 37 k-points): 42 s on 4 vCPUs (Intel Xeon Platinum 8488C).", "Our DFT code, r²SCAN single point with band energies (12 atoms, 80 k-points, bands at 15 k-points): 9 s on 16 vCPUs (AMD EPYC).", "Our DFT code, HSE06 single point with band energies (12 atoms, 60 k-points, bands at 4 k-points): 4.3 min on 16 vCPUs (AMD EPYC).", "Our DFT code, HSE06 single point (12 atoms, 60 k-points): 3.3 min on 16 vCPUs (AMD EPYC).", "Our DFT code, r²SCAN single point with band energies (12 atoms, 4×4×4 k-mesh, bands at 4 k-points): 17 s on 4 vCPUs (Intel Xeon 6975P-C).", "Our DFT code, r²SCAN DFPT permittivity and Born charges with their ground state (12 atoms, 3×3×3 k-mesh): 14 min on 4 vCPUs (Intel Xeon 6975P-C).", "Our DFT code, r²SCAN DFPT Γ-point phonons with their ground state (12 atoms, 3×3×3 k-mesh): 40 min on 16 vCPUs (Intel Xeon).", "pydefect, finite-size charge corrections, 12 runs: 2 to 3 s each on 4 vCPUs (AMD EPYC), summing to 28 s.", "Its runs, timed or not, include those on the perfect crystal, and any on an element, but not those behind its hull of competing phases."]}}